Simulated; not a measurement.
{"formula": "Sc3SiTe2", "space_group": "C2/m", "property": "orbital make-up of the electronic states", "method": {"name": "r²SCAN, with Löwdin's projections of the states", "program": "our DFT code", "known_error": "In our tests on 61 crystals, our DFT code and VASP agreed within 0.05 eV on a centre and 1 point on a share nine times in ten, but another choice of orbitals often changes a share by 10 to 60% of itself, and typically moves a centre by 0.1 eV, or by 0.3 for an early metal's d and 0.7 for a metal's p."}, "notes": ["Our DFT code projects the states on free atoms' orbitals, made orthogonal by Löwdin's method, and our own script averages over energy, so counts and shares are approximate.", "A shell's centre is the mean energy of the middle 80% of its filled states, over all its element's atoms, and its marks are the means around their 10% and 90% points. Its count includes its share of the bonds, so a formally empty shell has one too.", "Energies are from the Fermi level, and states are counted down to −17 eV. A shell may have gaps between its marks, so its centre is a mean and needn't be a level. Weight in a distant band can pull a mark far out, and the centre too.", "Densities of states are of both spins, and are converged to about 5%, except beside narrow peaks and in dips. Those at the Fermi level are averaged over about 0.1 eV, so beside a steep edge they take in its tail.", "The rest of the states lies in shells that aren't named, such as most elements' outer s, or in no orbital, as between the atoms. Most metals' empty p shells aren't projected on, so their neighbours' counts and shares take in part of that weight.", "The d shell of Sc is wide enough to take in part of the neighbours' states, so its weight in the filled states and at the Fermi level can be too high.", "These states are calculated without spin–orbit coupling, which would split Te 5p."], "values": {"filled_shells": {"Sc 3d": {"electrons_per_atom": 1.8, "centre_eV": -2.63, "lower_mark_eV": -6.7, "upper_mark_eV": -0.5}, "Si 3p": {"electrons_per_atom": 3.5, "centre_eV": -2.16, "lower_mark_eV": -4.2, "upper_mark_eV": -1.5}, "Te 5s": {"electrons_per_atom": 1.7, "centre_eV": -12.38, "lower_mark_eV": -12.9, "upper_mark_eV": -11.4}, "Te 5p": {"electrons_per_atom": 4.7, "centre_eV": -4.01, "lower_mark_eV": -5.4, "upper_mark_eV": -2.5}}, "states_at_the_fermi_level_per_eV_per_atom": 0.43, "mean_states_per_eV_per_atom_in_ranges_from_the_fermi_level": {"−1.5 to 0 eV": 0.22, "−0.3 to 0 eV": 0.32, "0 to 0.3 eV": 0.55, "0 to 1.5 eV": 0.93}, "shares_at_the_fermi_level_percent": {"Sc 3d": 87, "Te 5p": 5, "Si 3p": 2, "the rest": 6}, "states_at_the_fermi_level_per_eV_per_atom_of_its_element": {"Sc 3d": 0.75, "Si 3p": 0.06, "Te 5s": 0.003, "Te 5p": 0.059}}, "structure": {"cell": {"a": 7.023, "b": 12.166, "c": 7.117, "beta": 109.2}, "sites": [["Sc", "4i", 0.285, 0, 0.782], ["Sc", "8j", 0.2465, 0.3214, 0.7772], ["Si", "4g", 0, 0.3322, 0], ["Te", "2a", 0, 0, 0], ["Te", "2d", 0, 0.5, 0.5], ["Te", "4h", 0, 0.1602, 0.5]], "relaxed_in": "r²SCAN", "starting_structure": "a calculated one from the Alexandria database"}, "ground_state": {"method": "r²SCAN", "program": "our DFT code", "energy_above_hull_meV_per_atom": 3, "magnetic_order": "none"}, "notes_on_the_results": {"notes": ["Within 1.5 eV of the Fermi level the density of states, per eV and atom and averaged over about 0.1 eV, is highest (2.05) at the upper end of that range. Within 1.5 eV of the Fermi level it is lowest (0.083) at −0.95 eV."]}, "run_times": {"this_property": ["Our DFT code, r²SCAN single point with density of states (12 atoms, 6×6×6 k-mesh, 1,210-point k-mesh for the density of states): 45 s on 16 vCPUs (AMD EPYC)."]}}